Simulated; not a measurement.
{"formula": "Mg3RhPd2", "space_group": "P-3m1", "property": "relaxed structure and formation energy", "method": {"name": "r²SCAN", "program": "dft", "known_error": "On alloys and other crystals with few anions or none in our tests, it missed measured formation enthalpies by 0.05 eV per atom and volumes by 1.5% on average. Its competing phases and elements may have used any of our builds. Put on one zero, their energies agreed within 0.13 meV per atom in nine of ten, but about one magnetic run in fifty ended in another state."}, "notes": ["A learned potential took the relaxation's first steps, and DFT finished it. No distortion of lower symmetry was looked for, except any that an order of spins or orbitals brings, so the crystal may be unstable against one.", "The hull is built from a list of measured and predicted phases of these elements, in the same method. Most of those were relaxed by a learned potential and then loosely by DFT, which in a few left the potential's cell as it was.", "In our tests the cohesive energies of 22 transition metals missed by 0.4 eV per atom on average, and a compound carries its elements' errors in proportion.", "The states at the Fermi level are averaged over about 0.1 eV.", "A label such as Mg1 counts that element's sites, in the structure's order.", "The formation energy is relative to hcp Mg, fcc Rh and fcc Pd (ferromagnetic in r²SCAN, unlike the real metal; the moments lower that metal by about 10 meV per Pd atom)."], "caution": "Some of these results are doubtful; see the notes after them.", "values": {"formation_energy_eV_per_atom": -0.673, "energy_above_hull_meV_per_atom": 0, "cohesive_energy_eV_per_atom": 3.8, "band_gap_eV": 0.0, "states_at_fermi_level_per_eV_per_atom": 0.16, "unenhanced_sommerfeld_coefficient_mJ_per_K2_per_mol_of_atoms": 0.38, "density_g_per_cm3": 7.06, "volume_Å3_per_atom": 15.24, "magnetic_order": "none", "dimensions_of_bonding": 3, "is_polar": false, "nearest_neighbours_Å": {"Mg–Rh": 2.66, "Mg–Pd": 2.67}, "neighbours": {"Mg1": "5 Pd (1 at 2.67, 3 at 2.72 and 1 at 2.74 Å), 3 Rh at 2.69 Å and 6 Mg (3 at 3.11 and 3 at 3.12 Å)", "Mg2": "4 Rh (1 at 2.70 and 3 at 2.71 Å), 4 Pd (3 at 2.70 and 1 at 2.72 Å) and 6 Mg (3 at 3.11 and 3 at 3.12 Å)", "Mg3": "1 Rh at 2.66 Å, 7 Pd (3 at 2.69, 3 at 2.72 and 1 at 2.73 Å) and 6 Mg (3 at 3.12 and 3 at 3.16 Å)", "Rh": "8 Mg at 2.66 to 2.71 Å and 6 Pd at 3.13 Å", "Pd1": "8 Mg (2 at 2.67 and 6 at 2.70 Å) and 6 Rh at 3.13 Å", "Pd2": "8 Mg (6 at 2.72 and 2 at 2.74 Å) and 6 Pd at 3.12 Å", "Pd3": "8 Mg (3 at 2.69, 4 at 2.72 and 1 at 2.73 Å), 3 Pd at 3.12 Å and 3 Rh at 3.13 Å"}, "lowest_mixture_of_other_formulas": [{"formula": "Mg4RhPd3", "space_group": "R-3m", "share_of_atoms": 0.667, "formation_energy_eV_per_atom": -0.685, "structure_is_from": "Alexandria"}, {"formula": "Mg2RhPd", "space_group": "Fm-3m", "share_of_atoms": 0.333, "formation_energy_eV_per_atom": -0.633, "structure_is_from": "the Materials Project"}], "energy_above_that_mixture_meV_per_atom": -5}, "structure": {"cell": {"a": 4.419, "c": 10.813}, "sites": [["Mg", "2c", 0, 0, 0.2467], ["Mg", "2d", "1/3", "2/3", 0.0829], ["Mg", "2d", "1/3", "2/3", 0.5865], ["Rh", "2d", "1/3", "2/3", 0.833], ["Pd", "1a", 0, 0, 0], ["Pd", "1b", 0, 0, 0.5], ["Pd", "2d", "1/3", "2/3", 0.3343]], "relaxed_in": "r²SCAN", "before_relaxation": {"source": "a calculated one from the Alexandria database", "space_group": "P-3m1", "cell": {"a": 4.451, "c": 10.952}, "sites": [["Mg", "2c", 0, 0, 0.2469], ["Mg", "2d", "1/3", "2/3", 0.083], ["Mg", "2d", "1/3", "2/3", 0.5862], ["Rh", "2d", "1/3", "2/3", 0.833], ["Pd", "1a", 0, 0, 0], ["Pd", "1b", 0, 0, 0.5], ["Pd", "2d", "1/3", "2/3", 0.3342]]}}, "notes_on_the_results": {"notes": ["Another structure of this formula, one built by analogy with a form of Mg₃RhCd₂, in space group Cmmm, lies 3 meV per atom below the crystal, which counts as a tie, and has nearly the same volume.", "The relaxed crystal is itself among the listed phases, one from Alexandria.", "No lower state came from starting with parallel spins."]}, "run_times": {"relaxation_and_ground_state": ["The learned potential PET-MAD, first guess at the structure, which DFT may not use (12 atoms): 11 s on 4 vCPUs (AMD EPYC).", "r²SCAN single point, 5 runs (12 atoms): from 13 s (243 k-points, light settings) to 27 s (605 k-points) on 4 vCPUs (Intel Xeon), summing to 1.7 min.", "r²SCAN relaxation (12 atoms, 243 k-points, 4 steps): 4 s on 16 vCPUs (AMD EPYC).", "r²SCAN single point with band energies (12 atoms, 243 k-points, bands at 139 k-points): 19 s on 16 vCPUs (Intel Xeon).", "Together these used 14 vCPU-minutes."]}}